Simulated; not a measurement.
{"formula": "La8O8Te3Se", "space_group": "P4/mmm", "property": "refractive index and optical absorption", "method": {"name": "r²SCAN by independent particles, moved to HSE06's gap, without excitons, local fields, phonons or spin–orbit coupling", "program": "dft", "known_error": "In our tests on 54 crystals with direct gaps over 1.2 eV, it missed the refractive index measured below the gap by 3% on average, while Abbe numbers were about a quarter too high, and absorption near the edge was often only half the measured."}, "notes": ["If p, d or f levels of Te form a band edge, spin–orbit coupling mixes them, which can brighten a weak or forbidden transition, though not one that parity forbids, and can shrink the spread between polarisations. r²SCAN misplaces the f levels of La, so the transitions from or to them are unreliable.", "The onsets share the error of HSE06's gap. In our tests on 150 semiconductors to which it gave 1 to 4 eV, HSE06 missed the measured gap by 0.3 eV on average, and was up to about 1 eV too narrow in ionic ones.", "The remaining notes are on the crystal's structure and ground state.", "The gap in r²SCAN is typically 20 to 30% too narrow, by our tests.", "With spin–orbit coupling a gap in r²SCAN is usually too narrow, so it needn't be nearer the real one than the gap without."], "caution": "Some of these results are doubtful; see the notes after them.", "structure": {"cell": {"a": 4.105, "c": 26.143}, "sites": [["La", "2g", 0, 0, 0.1727], ["La", "2g", 0, 0, 0.3331], ["La", "2h", 0.5, 0.5, 0.0802], ["La", "2h", 0.5, 0.5, 0.4254], ["O", "4i", 0, 0.5, 0.1264], ["O", "4i", 0, 0.5, 0.3793], ["Te", "1a", 0, 0, 0], ["Te", "2h", 0.5, 0.5, 0.2529], ["Se", "1b", 0, 0, 0.5]], "relaxed_in": "r²SCAN", "starting_structure": "a calculated one from the Materials Project"}, "values": {"refractive_index_at_long_wavelengths": 2.43, "electronic_permittivity": 5.89, "refractive_index_at_589_nm": 2.59, "refractive_index_at_589_nm_by_polarisation": {"across c": 2.65, "along c": 2.45}, "birefringence_at_long_wavelengths": 0.134, "birefringence_at_589_nm": 0.2, "abbe_number": 10, "onset_of_direct_absorption_at_1_per_μm_eV": 2.96, "onset_above_band_gap_eV": 0.22, "onset_of_direct_absorption_at_10_per_μm_eV": 3.13, "direct_absorption_at_589_nm_per_μm": 0, "efficiency_of_an_ideal_solar_cell_0.5_μm_thick_by_direct_absorption_percent": 4.8}, "ground_state": {"method": "r²SCAN", "program": "dft", "energy_above_hull_meV_per_atom": 4, "magnetic_order": "none"}, "notes_on_the_results": {"notes": ["Every transition is moved up by 0.39 eV, which makes the least direct gap 2.84 eV, as in HSE06. The band gap in HSE06 is 2.74 eV, and without phonons nothing is absorbed between the two. The calculated cell is nearly 4 copies of a smaller one, whose bands it folds together, so the least direct gap here may be an indirect gap of that smaller cell.", "The transition across r²SCAN's least direct gap, at Γ in this cell's folded zone, is weak: its Kane energy 2|p|²/m is 0.07 eV, as a mean over polarisations (0.11 across c and 0.00 along c). That is summed over the 2 transitions within about 0.03 eV of the lowest. The first transition at that point whose mean Kane energy is 1 eV or more lies 0.15 eV higher.", "Some polarisation reaches 1 per μm at 2.95 eV, and at 3.81 eV all of them do, a spread of 0.85 eV. By axis, it is first reached at 2.95 eV across c and 3.81 eV along c.", "Up to 10 eV, the mean ε₂, smoothed by 0.1 eV, has peaks of 11 at 5.1 eV and 7.9 at 6.7 eV.", "Sunlight (AM1.5G) offers 3.6 mA/cm² above the band gap of 2.74 eV, of which a film 500 nm thick on a mirror, with no reflection at its front, absorbs 2.2 by direct transitions. With only the radiative loss of a perfect absorber with that gap, a film's efficiency would be 4.8%.", "Spin–orbit coupling, which is left out, narrows the band gap by 0.19 eV, and may move the onsets by as much."]}, "run_times": {"this_property": ["HSE06 single point with band energies (20 atoms, 32 k-points, bands at 5 k-points): 44 s on 16 vCPUs (AMD EPYC).", "r²SCAN single point with independent-particle optics, 2 runs (20 atoms, 50 k-points): 47 s (1 k-point for the optics, 130 empty bands) and 11 min (179 empty bands, k·p interpolation between the k-points) on 4 vCPUs (AMD EPYC).", "Together these used 58 vCPU-minutes."]}}